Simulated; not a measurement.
{"formula": "Bi12SiO20", "space_group": "I23", "property": "a first look at the mean thermal expansion and, from orthorhombic up, each axis's", "method": {"name": "quasi-harmonic phonons in a learned potential, starting from the crystal as relaxed in r²SCAN", "program": "the learned potential PET-OMAD", "settings": {"potential": "PET-OMAD"}, "run_in": "PET-OMAD", "by_quantity": ["bulk modulus: PET-OMAD, Reuss's bound at 300 K, on a structure that the potential relaxed and DFT didn't", "Grüneisen parameter, linear thermal expansion: PET-OMAD, quasi-harmonic to first order, on a structure that the potential relaxed and DFT didn't, at 300 K", "heat capacity: PET-OMAD, quasi-harmonic to first order, at constant pressure, on a structure that the potential relaxed and DFT didn't, at 300 K", "mean linear thermal expansion: PET-OMAD, quasi-harmonic to first order, on a structure that the potential relaxed and DFT didn't"], "in_general": "The potential, not DFT, relaxes the crystal, whose phonons are calculated with it pulled and pushed. Grüneisen's relation gives the expansion, at the volume of 0 K. A potential's phonons can change erratically with strain. Which axis expands most is often wrong. The potential gives the forces and stresses. Our own scripts relax the crystal and take its compliance and force constants by finite differences, phonopy interpolates those, and the scripts sum over the modes.", "caveats": ["This first-order formula was chosen here over the full quasi-harmonic one because it matched measured expansions better, and this crystal may have been among those compared."]}, "values": {"mean_linear_thermal_expansion_at_300_K_by_a_learned_potential_in_10⁻⁶/K": 15.5, "mean_linear_thermal_expansion_from_300_to_1000_K_by_a_learned_potential_in_10⁻⁶/K": 16.4, "mean_Grüneisen_parameter_at_300_K_by_a_learned_potential": 1.26, "thermal_pressure_coefficient_at_300_K_by_a_learned_potential_in_MPa/K": 2.8, "Reuss_bulk_modulus_at_300_K_by_a_learned_potential_in_GPa": "57.1 (and 62.2 at 0 K without vibrations)", "heat_capacity_at_constant_pressure_at_300_K_by_a_learned_potential_in_J/(K·mol_of_atoms)": 21.2, "thermal_expansion_along_a_at_300_K_by_a_learned_potential_in_10⁻⁶/K": 15.5, "thermal_expansion_along_b_at_300_K_by_a_learned_potential_in_10⁻⁶/K": 15.5, "thermal_expansion_along_c_at_300_K_by_a_learned_potential_in_10⁻⁶/K": 15.5}, "structure": {"cell": {"a": 10.147}, "sites": [["Bi", "24f", 0.0162, 0.1759, 0.3178], ["Si", "2a", 0, 0, 0], ["O", "8c", 0.1972, 0.1972, 0.1972], ["O", "8c", 0.4061, 0.4061, 0.4061], ["O", "24f", 0.0136, 0.3667, 0.7503]], "relaxed_in": "r²SCAN", "starting_structure": "a measured one from the Crystallography Open Database"}, "notes_on_the_results": {"notes": ["Thermal expansion, quasi-harmonic to first order, in the learned potential PET-OMAD, which learned PBEsol. The potential itself relaxed the crystal, to 15.44 Å³ per atom, and every value here is for that structure, which DFT didn't relax. The phonons are on a dense mesh, with the crystal pulled and pushed a little. It leaves out electrons, spins, defects, melting and other changes of phase, and any anharmonicity beyond the modes' shift with strain.", "At 300 K the mean linear coefficient is 15.5 × 10⁻⁶/K. The mean coefficient is 11.3 at 100 K, 14.4 at 200 K, 16.0 at 400 K, 16.3 at 500 K, 16.5 at 700 K and 16.7 at 1000 K, and averages 16.4 from 300 to 1000 K. The modes and the stiffness are kept as at 0 K, so a real crystal's coefficient usually rises further when hot.", "At 300 K the coefficient is the mean Grüneisen parameter, 1.26, times the heat capacity, 2.23 J/(K cm³), over three times the bulk modulus, 60.3 GPa by Reuss's bound, all at the volume that zero-point motion gives at 0 K. The first two multiply to the thermal pressure coefficient, by which the pressure rises at fixed volume: 2.80 MPa/K.", "The lowest third of the modes, at 78 cm⁻¹ on average and with 89% of their kinetic energy on Bi, have a Grüneisen parameter of 1.76, and add 8.5 × 10⁻⁶/K to the mean coefficient. For the middle third (226 cm⁻¹, 81% on O) those are 1.28 and 5.6, and for the highest (514 cm⁻¹, 91% on O) 0.43 and 1.3.", "Zero-point motion changes the static crystal's volume by +0.60%, and warming to 300 K by a further +1.05%. That takes the bulk modulus from the static crystal's 62.2 GPa to 57.1. The heat capacity at 300 K is 20.9 J/(K·mol of atoms) at constant volume, and 21.2 at constant pressure."]}, "run_times": {"this_calculation": ["The learned potential PET-OMAD, relaxation (33 atoms): 12 s on 4 vCPUs (AMD EPYC).", "The learned potential PET-OMAD, relaxation, and quasi-harmonic phonons in supercells (33-atom unit cell): 73 s on 16 vCPUs (Intel Xeon).", "Together these used 20 vCPU-minutes."]}}